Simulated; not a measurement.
{"formula": "AcSb3S6", "space_group": "P2_1/m", "property": "electric field gradients and quadrupole couplings", "method": {"name": "r²SCAN+rVV10", "program": "dft", "known_error": "In our tests on 74 crystals, 83 quadrupole couplings of various elements lay typically 10% from the measured ones, and within 25% four times in five, though small ones can be far off."}, "notes": ["The gradients are for atoms at rest. Vzz is the tensor's principal value of largest size. A coupling is the size of eQVzz/h, for the isotope's tabulated quadrupole moment Q (Stone, IAEA, INDC(NDS)-0833, 2021). A site's number counts its element's sites in the structure's order.", "Spin–orbit coupling is left out, which can move the gradients at and beside Sb. In our tests it moved some heavy elements' by next to nothing, and Bi's in Bi₂Se₃ by over half.", "We haven't compared a gradient at Ac with measurement, so the known error doesn't cover it.", "The remaining notes are on the crystal's structure and ground state.", "Without spin–orbit coupling, a narrow gap in r²SCAN+rVV10 of a compound of Sb, Te, Hg or Tl can be too wide as well as too narrow."], "caution": "Some of these results are doubtful; see the notes after them.", "values": {"sites": {"Ac": {"Vzz_1e21_V_per_m2": -12.6, "asymmetry": 0.22}, "Sb1": {"Vzz_1e21_V_per_m2": -16.3, "asymmetry": 0.44, "Vzz_axis": "at 45° to its shortest bond (to S)", "isotope": "121Sb", "quadrupole_coupling_size_MHz": 213, "highest_NQR_line_MHz": 61.8}, "Sb2": {"Vzz_1e21_V_per_m2": -20.4, "asymmetry": 0.25, "Vzz_axis": "at 40° to its shortest bond (to S)", "isotope": "121Sb", "quadrupole_coupling_size_MHz": 268, "highest_NQR_line_MHz": 79.5}, "Sb3": {"Vzz_1e21_V_per_m2": -22.7, "asymmetry": 0.11, "Vzz_axis": "towards a neighbouring S", "isotope": "121Sb", "quadrupole_coupling_size_MHz": 299, "highest_NQR_line_MHz": 89.4}, "S1": {"Vzz_1e21_V_per_m2": -5.67, "asymmetry": 0.9, "isotope": "33S", "quadrupole_coupling_size_MHz": 9.52, "highest_NQR_line_MHz": 5.36}, "S2": {"Vzz_1e21_V_per_m2": -14.1, "asymmetry": 0.6, "isotope": "33S", "quadrupole_coupling_size_MHz": 23.7, "highest_NQR_line_MHz": 12.6}, "S3": {"Vzz_1e21_V_per_m2": -13.2, "asymmetry": 0.58, "isotope": "33S", "quadrupole_coupling_size_MHz": 22.2, "highest_NQR_line_MHz": 11.7}, "S4": {"Vzz_1e21_V_per_m2": 10.2, "asymmetry": 0.43, "isotope": "33S", "quadrupole_coupling_size_MHz": 17.1, "highest_NQR_line_MHz": 8.8}, "S5": {"Vzz_1e21_V_per_m2": 10.8, "asymmetry": 0.43, "isotope": "33S", "quadrupole_coupling_size_MHz": 18.2, "highest_NQR_line_MHz": 9.36}, "S6": {"Vzz_1e21_V_per_m2": -5.87, "asymmetry": 0.42, "isotope": "33S", "quadrupole_coupling_size_MHz": 9.85, "highest_NQR_line_MHz": 5.07}}}, "structure": {"cell": {"a": 11.66, "b": 3.96, "c": 11.682, "beta": 101.38}, "sites": [["Ac", "2e", 0.1878, 0.25, 0.0275], ["Sb", "2e", 0.3351, 0.25, 0.4241], ["Sb", "2e", 0.5871, 0.25, 0.1618], ["Sb", "2e", 0.9666, 0.25, 0.6937], ["S", "2e", 0.1249, 0.25, 0.4533], ["S", "2e", 0.2718, 0.25, 0.7885], ["S", "2e", 0.6154, 0.25, 0.4367], ["S", "2e", 0.6129, 0.25, 0.9566], ["S", "2e", 0.7842, 0.25, 0.768], ["S", "2e", 0.9633, 0.25, 0.1267]], "relaxed_in": "r²SCAN+rVV10", "starting_structure": "a calculated one from the Open Quantum Materials Database"}, "ground_state": {"method": "r²SCAN+rVV10", "program": "dft", "energy_above_hull_meV_per_atom": 13, "magnetic_order": "none"}, "notes_on_the_results": {"notes": ["By Löwdin's projections, Sb1's p orbital along the axis of Vzz holds 0.88 electrons, and the two across it 0.73 each on average; Sb2's p orbital along the axis of Vzz holds 0.90 electrons, and the two across it 0.73 each on average; Sb3's p orbital along the axis of Vzz holds 0.85 electrons, and the two across it 0.72 each on average. These counts move charge from anions to cations, so they compare only between sites with like neighbours, and to about 0.03 electron. In our tests an imbalance of under 0.2 electron followed the gradient poorly.", "Where the asymmetry is near 1, Vzz's sign and axis say little."]}, "run_times": {"this_property": ["r²SCAN+rVV10 single point with electric field gradients (20 atoms, 80 k-points): 38 s on 16 vCPUs (Intel Xeon).", "r²SCAN+rVV10 single point (20 atoms, 80 k-points): 42 s on 16 vCPUs (Intel Xeon).", "Together these used 21 vCPU-minutes."]}}